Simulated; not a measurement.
{"formula": "RbPb2Br5", "space_group": "I4/mcm", "property": "the gap in a hybrid whose exact exchange follows the crystal's screening at every distance", "method": {"name": "a range-separated dielectric-dependent hybrid, starting from the crystal as relaxed in r²SCAN+rVV10", "program": "dft", "run_in": "DD-RSH-CAM with spin–orbit coupling", "in_general": "DD-RSH-CAM (Chen et al., 2018, Phys. Rev. Materials 2, 073803) has full exact exchange at short range, and at long range a share 1/ε∞, by r²SCAN. Elements beyond Ni bring spin–orbit coupling, except beside some lanthanides. Zero-point motion is omitted. On 37 semiconductors without O or Cu, at measured cells, its mean error was 0.16 eV, and plain HSE06's 0.22. Many oxides' gaps are 0.5 to 1 eV too wide. The DFT code gives the permittivity, the screening and the levels. Our own scripts fit the range, and find the band edges, taking levels between the k-mesh's points from a like hybrid of shorter range."}, "values": {"band_gap_by_DD-RSH-CAM_in_eV": 4.04, "excess_of_the_least_direct_gap_over_the_band_gap_by_DD-RSH-CAM_in_eV": 0.13, "electronic_permittivity_by_r²SCAN": 4.54, "inverse_range_of_the_screening_in_Å⁻¹": 1.18}, "structure": {"cell": {"a": 8.394, "c": 14.41}, "sites": [["Rb", "4a", 0, 0, 0.25], ["Pb", "8h", 0.1633, 0.6633, 0], ["Br", "4c", 0, 0, 0], ["Br", "16l", 0.1549, 0.6549, 0.3629]], "relaxed_in": "r²SCAN+rVV10", "starting_structure": "a measured one from the Crystallography Open Database"}, "notes_on_the_results": {"notes": ["The DFT code calculated the crystal as relaxed in r²SCAN+rVV10, with no atom moved, and made its orbitals self-consistent in the dielectric-dependent hybrid DD-RSH-CAM. Here its share of exact exchange falls from 100% at short range to 22.0% at long range, and the rest is PBE's. The share is half way down when two electrons are 0.40 Å apart.", "The share at long range is the inverse of the electronic permittivity, which by perturbation theory in r²SCAN is 4.54, the mean of the principal values 3.82, 4.89 and 4.89.", "The inverse range, μ = 1.18 Å⁻¹, is fitted to the screening, as calculated at 1174 wavevectors in the random-phase approximation on r²SCAN's bands.", "Band gap in DD-RSH-CAM, with spin–orbit coupling: 4.04 eV, indirect, from a point near k = (0.56, 0, 0.03) to the zone-boundary point k = (0, 0, 1). The least direct gap is 4.17 eV, at the zone-boundary point k = (0, 0, 1). Without the coupling the band gap is 4.60 eV. The change that the coupling makes was found on a coarser k-mesh. Here k is in the reciprocal axes of the conventional cell."]}, "run_times": {"this_calculation": ["r²SCAN DFPT permittivity and Born charges with their ground state (16 atoms, 16 k-points, further k-points of its own for the field's response): 14 s on 16 vCPUs (Intel Xeon).", "RPA@r²SCAN dielectric matrix at one q-point with its ground state (16 atoms, 1 k-point, 2,118 empty bands, 100 eV screening cutoff): 75 s on 16 vCPUs (Intel Xeon).", "DD-RSH-CAM single point, 2 runs (16 atoms): 44 s (2×2×2 k-mesh) and 80 s (16 k-points) on 16 vCPUs (Intel Xeon).", "DD-RSH-CAM's screened stand-in single point with band energies, 2 runs (16 atoms): 2.2 min (2×2×2 k-mesh, bands at 2 k-points) and 3.8 min (16 k-points, bands at 3 k-points) on 16 vCPUs (Intel Xeon).", "r²SCAN+SOC single point with band energies (16 atoms, 16 k-points, with a search for the band edges over many further k-points): 35 s on 16 vCPUs (AMD EPYC).", "DD-RSH-CAM+SOC single point (16 atoms, 2×2×2 k-mesh): 3.4 min on 16 vCPUs (AMD EPYC).", "DD-RSH-CAM's screened stand-in+SOC single point with band energies (16 atoms, 2×2×2 k-mesh, bands at 1 k-point): 3.1 min on 32 vCPUs (AMD EPYC).", "Together these used 5.2 vCPU-hours."]}}